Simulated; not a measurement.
{"series": "Binding of C₂H₈N₂, to give Cu(I) with n × ethylenediamine, at a net charge of +1", "what_changes": "the number of ligands, n", "about": "These values are gathered from the members' own records, and the series may have further members that aren't given here. A pair of members is compared in the methods that have both. The methods disagree on it if two put it in opposite orders, each by more than any stated margin, and it's otherwise too close to tell if one is within that margin. Signs are counted likewise. A percentage is null where the mean size is within the margin. Agreement between methods doesn't show that they're right.", "quantities": [{"quantity": "log₁₀ K of binding, with 12 outer waters", "methods_and_checks": ["Single points in def2-TZVPD and SMD water, with any CCSD(T) in a local approximation (DLPNO) and near its basis limit, on B3LYP-D4's structures and vibrations of the lowest forms that a learned potential proposed, at 25 °C. Any CCSD(T) has ωB97M-V's outer waters. All methods share their arrangements, which scatter by about 6 kJ/mol a solute, so small differences between members may be chance. Against 553 binding constants that were measured, or follow from measured constants, ωB97M-V's values with 12 outer waters were 2.5 powers of ten off on average (50% of their mean size), with a mean error of +1.8. The other methods' average misses were: PBE0-D3(BJ) 3.3, r²SCAN-D4 2.9, CCSD(T) 2.5 (on 131). Between like-charged cases that differ only in the ion or the ligand, the 2741 changes were off by 67% of their measured mean size, and 92% of the 1754 of a power of ten or more had the right sign. Within one oxidation state, the 2708 changes were off by 67% of their measured mean size, and 92% of the 1736 of a power of ten or more had the right sign. The check of ωB97M-V, whose marks were 2 powers of ten, 50% and 85%, was missed."], "members": [{"member": "n = 1", "note": "[Cu(H₂O)₄]⁺ + C₂H₈N₂ ⇌ [Cu(C₂H₈N₂)(H₂O)]⁺ + 3 H₂O. Its record lists a doubt.", "ωB97M-V": 7.7, "PBE0-D3(BJ)": 8.1, "r²SCAN-D4": 7.7, "CCSD(T)": 10.3}, {"member": "n = 2", "note": "[Cu(C₂H₈N₂)(H₂O)]⁺ + C₂H₈N₂ ⇌ [Cu(C₂H₈N₂)₂]⁺ + H₂O. Its record lists a doubt.", "ωB97M-V": 7.1, "PBE0-D3(BJ)": 6.7, "r²SCAN-D4": 7.7, "CCSD(T)": 6.8}], "agreement": {"margin": 0.5, "all methods": {"on_each_member's_sign": {"agree": 2, "disagree": 0}, "on_each_pair's_order": {"agree": 0, "disagree": 0, "too_close_to_tell": 1}}, "PBE0-D3(BJ) against ωB97M-V": {"on_each_member's_sign": {"agree": 2, "disagree": 0}, "on_each_pair's_order": {"agree": 1, "disagree": 0}, "mean_difference": 0.0, "mean_absolute_difference_as_percent_of_the_mean_size": 5.4, "mean_absolute_difference_in_changes_between_members_as_percent_of_their_mean_size": 133.3}, "r²SCAN-D4 against ωB97M-V": {"on_each_member's_sign": {"agree": 2, "disagree": 0}, "on_each_pair's_order": {"agree": 0, "disagree": 0, "too_close_to_tell": 1}, "mean_difference": 0.3, "mean_absolute_difference_as_percent_of_the_mean_size": 4.1, "mean_absolute_difference_in_changes_between_members_as_percent_of_their_mean_size": 100.0}, "CCSD(T) against ωB97M-V": {"on_each_member's_sign": {"agree": 2, "disagree": 0}, "on_each_pair's_order": {"agree": 1, "disagree": 0}, "mean_difference": 1.15, "mean_absolute_difference_as_percent_of_the_mean_size": 19.6, "mean_absolute_difference_in_changes_between_members_as_percent_of_their_mean_size": 483.3}}}, {"quantity": "log₁₀ K of binding, with no outer waters", "methods_and_checks": ["Single points in def2-TZVPD and SMD water, with any CCSD(T) in a local approximation (DLPNO) and near its basis limit, on B3LYP-D4's structures and vibrations of the lowest forms that a learned potential proposed, at 25 °C. Each species' form was chosen by ωB97M-V, allowing for outer waters, and so needn't be its lowest without them, or in another method. Against 553 binding constants that were measured, or follow from measured constants, ωB97M-V's values with no outer waters were 9.3 powers of ten off on average (185% of their mean size), with a mean error of +9.3. The other methods' average misses were: PBE0-D3(BJ) 10.0, r²SCAN-D4 10.1, LC-ωPBE-D3(BJ) 10.4, CCSD(T) 9.1 (on 188). Between like-charged cases that differ only in the ion or the ligand, the 2741 changes were off by 121% of their measured mean size, and 93% of the 1754 of a power of ten or more had the right sign. Within one oxidation state, the 2708 changes were off by 120% of their measured mean size, and 93% of the 1736 of a power of ten or more had the right sign. The check of ωB97M-V, whose marks were 2 powers of ten, 50% and 85%, was missed."], "members": [{"member": "n = 1", "note": "[Cu(H₂O)₄]⁺ + C₂H₈N₂ ⇌ [Cu(C₂H₈N₂)(H₂O)]⁺ + 3 H₂O. Its record lists a doubt.", "ωB97M-V": 11.9, "PBE0-D3(BJ)": 13.0, "r²SCAN-D4": 12.9, "LC-ωPBE-D3(BJ)": 14.7, "CCSD(T)": 14.5}, {"member": "n = 2", "note": "[Cu(C₂H₈N₂)(H₂O)]⁺ + C₂H₈N₂ ⇌ [Cu(C₂H₈N₂)₂]⁺ + H₂O. Its record lists a doubt.", "ωB97M-V": 7.2, "PBE0-D3(BJ)": 7.8, "r²SCAN-D4": 8.4, "LC-ωPBE-D3(BJ)": 9.0, "CCSD(T)": 6.9}], "agreement": {"margin": 0.5, "all methods": {"on_each_member's_sign": {"agree": 2, "disagree": 0}, "on_each_pair's_order": {"agree": 1, "disagree": 0}}, "PBE0-D3(BJ) against ωB97M-V": {"on_each_member's_sign": {"agree": 2, "disagree": 0}, "on_each_pair's_order": {"agree": 1, "disagree": 0}, "mean_difference": 0.85, "mean_absolute_difference_as_percent_of_the_mean_size": 8.9, "mean_absolute_difference_in_changes_between_members_as_percent_of_their_mean_size": 10.6}, "r²SCAN-D4 against ωB97M-V": {"on_each_member's_sign": {"agree": 2, "disagree": 0}, "on_each_pair's_order": {"agree": 1, "disagree": 0}, "mean_difference": 1.1, "mean_absolute_difference_as_percent_of_the_mean_size": 11.5, "mean_absolute_difference_in_changes_between_members_as_percent_of_their_mean_size": 4.3}, "LC-ωPBE-D3(BJ) against ωB97M-V": {"on_each_member's_sign": {"agree": 2, "disagree": 0}, "on_each_pair's_order": {"agree": 1, "disagree": 0}, "mean_difference": 2.3, "mean_absolute_difference_as_percent_of_the_mean_size": 24.1, "mean_absolute_difference_in_changes_between_members_as_percent_of_their_mean_size": 21.3}, "CCSD(T) against ωB97M-V": {"on_each_member's_sign": {"agree": 2, "disagree": 0}, "on_each_pair's_order": {"agree": 1, "disagree": 0}, "mean_difference": 1.15, "mean_absolute_difference_as_percent_of_the_mean_size": 15.2, "mean_absolute_difference_in_changes_between_members_as_percent_of_their_mean_size": 61.7}}}, {"quantity": "the product's shortest bond from the centre to that ligand, in Å", "methods_and_checks": ["B3LYP-D4 in C-PCM water, with no outer waters. Each species' form was chosen by ωB97M-V, allowing for outer waters, and so needn't be its lowest without them, or in another method."], "members": [{"member": "n = 1", "note": "In [Cu(C₂H₈N₂)(H₂O)]⁺.", "B3LYP-D4": 2.081}, {"member": "n = 2", "note": "In [Cu(C₂H₈N₂)₂]⁺.", "B3LYP-D4": 2.14}]}]}